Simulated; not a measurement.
{"formula": "Cr4AlSiC2", "space_group": "P-6m2", "property": "plasma frequency and Fermi velocity", "method": {"name": "r²SCAN", "program": "The DFT code and BoltzTraP2 26.3.1", "known_error": "In our tests on 28 metals, its plasma frequencies missed the measured ones by 13% in the median and were mostly too high, most of all in the magnets Fe and FeSn, at 1.7 and 2.6 times the measured."}, "notes": ["BoltzTraP2 interpolated the bands from 215 irreducible k-points. The sums over the Fermi surface are at 300 K, without spin–orbit coupling, averaged over magnetic domains. The plasma frequency is Drude's, unscreened. All electrons are taken to have one mean free path λ, which isn't calculated. Correlations that make electrons heavier are left out.", "These are the figures of the magnetic order that is given, and can change much with that order.", "The remaining notes are on the crystal's structure and ground state.", "r²SCAN puts the magnetic metals Cr, Fe and Co too low in energy beside many of their compounds, so one that has been made can seem unstable, most of all where that element is among its competing phases.", "r²SCAN can give a metal moments that are too large, or that the real one lacks, and can choose the wrong order."], "caution": "The crystal's structure or ground state is in some doubt; see the notes after the results.", "values": {"plasma_frequency_eV": 2.25, "rms_fermi_velocity_1e5_m_per_s": 2.25, "resistivity_times_mean_free_path_1e-16_ohm_m2": 24.1, "lowest_plasma_frequency_eV": 1.08, "highest_plasma_frequency_eV": 2.65, "resistivity_times_mean_free_path_along_best_axis_1e-16_ohm_m2": 17.9, "resistivity_times_mean_free_path_along_worst_axis_1e-16_ohm_m2": 78.5}, "structure": {"cell": {"a": 2.866, "c": 12.349}, "sites": [["Cr", "2g", 0, 0, 0.348], ["Cr", "2h", "1/3", "2/3", 0.17], ["Al", "1a", 0, 0, 0], ["Si", "1d", "1/3", "2/3", 0.5], ["C", "2i", "2/3", "1/3", 0.2571]], "relaxed_in": "r²SCAN", "starting_structure": "a calculated one from the Open Quantum Materials Database"}, "ground_state": {"method": "r²SCAN", "program": "dft", "energy_above_hull_meV_per_atom": 36, "magnetic_order": "antiferromagnetic"}, "notes_on_the_results": {"notes": ["The plasma frequency is 2.65 eV in the ab plane and 1.08 along c, with a root mean square of 2.25. On their own k-mesh, these sums have 0.42 states per eV and atom at the Fermi level.", "The resistivity times λ is 17.9 × 10⁻¹⁶ Ω m² in the ab plane and 78.5 along c, with a harmonic mean of 24.1.", "The remaining notes are on the crystal's structure and ground state.", "In its magnetic order, a distortion strains the crystal by up to 0.8% and shifts atoms by up to 0.04 Å, which is averaged out in the structure that is given."]}, "run_times": {"this_property": ["r²SCAN single point with band energies, 3 runs (16 atoms, 504 k-points, spin-polarised): from 31 s (bands at 88 k-points) to 71 s (bands at 320 k-points) on 16 vCPUs (AMD EPYC), summing to 2.5 min.", "BoltzTraP2, band interpolation and Boltzmann transport, 2 runs (16 atoms, 18 bands): 6 s (88 irreducible k-points) and 7 s (215 irreducible k-points) on 4 vCPUs (AMD EPYC).", "Together these used 41 vCPU-minutes."]}}